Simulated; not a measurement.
{"formula": "Cu2Ga", "space_group": "Pnma", "property": "relaxed structure and formation energy", "method": {"name": "r²SCAN", "program": "dft", "known_error": "On alloys and other crystals with few anions or none in our tests, it missed measured formation enthalpies by 0.05 eV per atom and volumes by 1.5% on average. Its competing phases and elements may have used any of our builds. Put on one zero, their energies agreed within 0.13 meV per atom in nine of ten, but about one magnetic run in fifty ended in another state."}, "notes": ["A learned potential took the relaxation's first steps, and DFT finished it. No distortion of lower symmetry was looked for, except any that an order of spins or orbitals brings, so the crystal may be unstable against one.", "The hull is built from a list of measured and predicted phases of these elements, in the same method. Most of those were relaxed by a learned potential and then loosely by DFT, which in a few left the potential's cell as it was.", "In our tests the cohesive energies of 22 transition metals missed by 0.4 eV per atom on average, and a compound carries its elements' errors in proportion.", "The states at the Fermi level are averaged over about 0.1 eV.", "A label such as Cu1 counts that element's sites, in the structure's order.", "The formation energy is relative to fcc Cu and α-Ga."], "caution": "Some of these results are doubtful; see the notes after them.", "values": {"formation_energy_eV_per_atom": -0.085, "energy_above_hull_meV_per_atom": 34, "cohesive_energy_eV_per_atom": 3.63, "band_gap_eV": 0.0, "states_at_fermi_level_per_eV_per_atom": 0.24, "unenhanced_sommerfeld_coefficient_mJ_per_K2_per_mol_of_atoms": 0.57, "density_g_per_cm3": 8.74, "volume_Å3_per_atom": 12.46, "magnetic_order": "none", "dimensions_of_bonding": 3, "is_polar": false, "nearest_neighbours_Å": {"Cu–Ga": 2.54}, "neighbours": {"Cu1": "5 Ga (2 at 2.56, 2 at 2.58 and 1 at 2.63 Å) and 7 Cu (4 at 2.60 and 3 at 2.63 Å) [cuboctahedron]", "Cu2": "5 Ga at 2.54 to 2.66 Å and 7 Cu (2 at 2.60, 2 at 2.61 and 3 at 2.63 Å) [cuboctahedron]", "Ga": "10 Cu at 2.54 to 2.66 Å and 2 Ga at 2.77 Å [cuboctahedron]"}, "lowest_mixture_of_other_formulas": [{"formula": "Cu9Ga4", "space_group": "P-43m", "share_of_atoms": 0.754, "formation_energy_eV_per_atom": -0.118, "structure_is_from": "the Materials Project"}, {"formula": "Cu10Ga7", "space_group": "C2/m", "share_of_atoms": 0.246, "formation_energy_eV_per_atom": -0.121, "structure_is_by_analogy": true}], "energy_above_that_mixture_meV_per_atom": 34}, "structure": {"cell": {"a": 5.202, "b": 3.679, "c": 7.816}, "sites": [["Cu", "4c", 0.1137, 0.25, 0.2437], ["Cu", "4c", 0.1314, 0.25, 0.5797], ["Ga", "4c", 0.143, 0.25, 0.9083]], "relaxed_in": "r²SCAN", "before_relaxation": {"source": "a calculated one from the Alexandria database", "space_group": "Pnma", "cell": {"a": 5.252, "b": 3.798, "c": 7.829}, "sites": [["Cu", "4c", 0.1115, 0.25, 0.2432], ["Cu", "4c", 0.1333, 0.25, 0.5788], ["Ga", "4c", 0.1438, 0.25, 0.9074]]}}, "notes_on_the_results": {"notes": ["Another structure of this formula, one built by analogy with a form of Ag₂Ga, in space group P-62m, lies 1 meV per atom above the crystal, which counts as a tie, and has nearly the same volume.", "No lower state came from starting with parallel spins."]}, "run_times": {"relaxation_and_ground_state": ["The learned potential PET-MAD, first guess at the structure, which DFT may not use (12 atoms): 10 s on 4 vCPUs (AMD EPYC).", "r²SCAN single point, 5 runs (12 atoms): from 8 s (60 k-points, spin-polarised) to 48 s (560 k-points) on 4 vCPUs, summing to 2.0 min.", "r²SCAN relaxation, 2 runs (12 atoms): 22 s (560 k-points, 4 steps) and 34 s (240 k-points, 6 steps) on 16 vCPUs.", "r²SCAN single point with band energies (12 atoms, 288 k-points, bands at 250 k-points): 15 s on 16 vCPUs (Intel Xeon).", "Together these used 28 vCPU-minutes."]}}